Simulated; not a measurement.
{"formula": "Rb3NpSb2Te6", "space_group": "C2/m", "property": "band gap", "method": {"name": "HSE06, without phonons or spin–orbit coupling", "program": "dft", "known_error": "We have no test on such magnets, and in our tests on four magnetic dioxides of actinides HSE06 missed the measured gap by 0.3 eV on average."}, "notes": ["Whether the gap is direct is judged in the zone of the magnetic cell, which is twice as large as the crystal's primitive cell and folds its bands.", "Spin–orbit coupling, which is left out, splits a partly filled f shell, and may change this gap markedly.", "The remaining notes are on the crystal's structure and ground state.", "A partly filled 5f shell has several states in r²SCAN, and a calculation can end in one that is up to 0.1 eV per atom above the lowest, with another gap and another ranking of the magnetic orders.", "The ground state's moments on neptunium are the spins alone, without the orbital moments that spin–orbit coupling brings. The real moments on neptunium, and their order, may be quite different, or they may vanish.", "r²SCAN+rVV10 can choose the wrong magnetic order, or give one to a crystal that really has none."], "caution": "The crystal's structure or ground state is in some doubt; see the notes after the results.", "values": {"band_gap_eV": 1.94, "gap_type": "indirect, but nearly direct", "least_direct_gap_eV": 1.95, "band_gap_with_spin_orbit_eV": null}, "structure": {"cell": {"a": 7.848, "b": 13.593, "c": 8.854, "beta": 107.21}, "sites": [["Rb", "2a", 0, 0, 0], ["Rb", "4g", 0, 0.3356, 0], ["Np", "2d", 0, 0.5, 0.5], ["Sb", "4h", 0, 0.167, 0.5], ["Te", "4i", 0.2266, 0, 0.7013], ["Te", "8j", 0.2378, 0.3298, 0.7023]], "relaxed_in": "r²SCAN+rVV10", "starting_structure": "a calculated one from the Alexandria database"}, "ground_state": {"method": "r²SCAN+rVV10", "program": "dft", "energy_above_hull_meV_per_atom": 6, "band_gap_eV": 1.39, "band_gap_with_spin_orbit_eV": 1.07, "magnetic_order": "antiferromagnetic"}, "notes_on_the_results": {"notes": ["HSE06 with spin–orbit coupling isn't set up here for magnets. The change that the coupling makes in r²SCAN+rVV10 would leave a gap of 1.62 eV, but what it does to this partly filled shell there needn't hold in HSE06.", "The remaining notes are on the crystal's structure and ground state.", "The spins lie 7.8 Å or more apart and hardly couple, so they would be paramagnetic at all but the lowest temperatures.", "The ground state's band edges weren't searched for again with spin–orbit coupling, so its gap with that may be too wide."]}, "run_times": {"this_property": ["HSE06 single point with band energies, 2 runs (24 atoms, 8 k-points, bands at 7 k-points, spin-polarised): 23 to 36 min each on 32 vCPUs (Intel Xeon).", "PBEsol+U single point, with its SCF unconverged (24 atoms, 4 k-points, spin-polarised): 5.2 min on 4 vCPUs (Intel Xeon).", "PBEsol+U single point, 2 runs (24 atoms, 4 k-points, spin-polarised): 57 s to 15 min each on 4 vCPUs (Intel Xeon).", "PBEsol+U search for the lowest filling of the orbitals (24 atoms, 4 k-points, spin-polarised, light settings): 13 min on 4 vCPUs (Intel Xeon).", "Together these used 34 vCPU-hours."]}}